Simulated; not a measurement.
{"formula": "LiTlI4", "space_group": "I-4", "property": "refractive index and optical absorption", "method": {"name": "r²SCAN+rVV10 by independent particles, moved to HSE06's gap, without excitons, local fields, phonons or spin–orbit coupling", "program": "dft", "known_error": "In our tests on 54 crystals with direct gaps over 1.2 eV, it missed the refractive index measured below the gap by 3% on average, while Abbe numbers were about a quarter too high, and absorption near the edge was often only half the measured."}, "notes": ["If p, d or f levels of Tl and I form a band edge, spin–orbit coupling mixes them, which can brighten a weak or forbidden transition, though not one that parity forbids.", "The onsets share the error of HSE06's gap. In our tests on ten halides of Tl or Pb, HSE06 without spin–orbit coupling missed the measured gap by 0.3 eV on average, either way.", "The remaining notes are on the crystal's structure and ground state.", "The gap of a halide in r²SCAN+rVV10 is typically 25 to 35% too narrow, by our tests.", "With spin–orbit coupling a gap in r²SCAN+rVV10 is usually too narrow, so it needn't be nearer the real one than the gap without."], "caution": "Some of these results are doubtful; see the notes after them.", "values": {"refractive_index_at_long_wavelengths": 2.25, "electronic_permittivity": 5.05, "refractive_index_at_589_nm": 2.69, "refractive_index_at_589_nm_by_polarisation": {"across c": 2.67, "along c": 2.74}, "birefringence_at_long_wavelengths": 0.006, "birefringence_at_589_nm": 0.075, "abbe_number": null, "onset_of_direct_absorption_at_1_per_μm_eV": 2.17, "onset_above_band_gap_eV": 0.1, "onset_of_direct_absorption_at_10_per_μm_eV": 2.42, "direct_absorption_at_589_nm_per_μm": 0, "efficiency_of_an_ideal_solar_cell_0.5_μm_thick_by_direct_absorption_percent": 18.3}, "structure": {"cell": {"a": 6.266, "c": 12.185}, "sites": [["Li", "2a", 0, 0, 0], ["Tl", "2c", 0, 0.5, 0.25], ["I", "8g", 0.2498, 0.2273, 0.381]], "relaxed_in": "r²SCAN+rVV10", "starting_structure": "a calculated one from the Alexandria database"}, "ground_state": {"method": "r²SCAN+rVV10", "program": "dft", "energy_above_hull_meV_per_atom": 49, "magnetic_order": "none"}, "notes_on_the_results": {"notes": ["Every transition is moved up by 0.57 eV, which makes the least direct gap 2.14 eV, as in HSE06. The band gap in HSE06 is 2.07 eV, and without phonons nothing is absorbed between the two.", "The transition across r²SCAN+rVV10's least direct gap, at Γ, is weak: its Kane energy 2|p|²/m is 0.99 eV, as a mean over polarisations (0.00 across c and 3.0 along c). The first transition at that point whose mean Kane energy is 1 eV or more lies 0.04 eV higher.", "The polarisations' onsets lie close together: their spread, from where one reaches 1 per μm to where all do, is 0.03 eV.", "Up to 9 eV, the mean ε₂, smoothed by 0.1 eV, has 5 peaks, of which the lowest in energy and the most prominent are 5.2 at 2.7 eV, 3.9 at 4.0 eV, 6.1 at 7.5 eV and 5.9 at 8.4 eV.", "The mean index rises by 0.5301 from 656 to 486 nm, for an Abbe number of 3.2, which doesn't count, since the crystal absorbs at or near those wavelengths.", "Sunlight (AM1.5G) offers 13.0 mA/cm² above the band gap of 2.07 eV, of which a film 500 nm thick on a mirror, with no reflection at its front, absorbs 11.2 by direct transitions. With only the radiative loss of a perfect absorber with that gap, a film's efficiency would be 18.3%.", "Spin–orbit coupling, which is left out, narrows the least direct gap by 0.31 eV, and may move the onsets by as much. The absorption at 589 nm could then be much stronger. A solar cell's efficiency could be far from this one."]}, "run_times": {"this_property": ["HSE06 single point with band energies (6 atoms, 75 k-points, bands at 6 k-points): 20 s on 16 vCPUs (AMD EPYC).", "r²SCAN+rVV10 single point with independent-particle optics (6 atoms, 75 k-points, 83 bands, k·p interpolation between the k-points): 39 s on 4 vCPUs (Intel Xeon).", "r²SCAN+rVV10 single point with independent-particle optics (6 atoms, 75 k-points, 1 k-point for the optics, 14 empty bands): 32 s on 4 vCPUs (Intel Xeon).", "Together these used 10 vCPU-minutes."]}}